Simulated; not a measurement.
{"formula": "Co2MnSn", "space_group": "Fm-3m", "property": "relaxed structure and ground state", "method": {"name": "B3LYP", "program": "dft", "in_general": "The crystal is relaxed with density functional theory in a plane-wave PAW code, using B3LYP, a hybrid functional that was fitted to molecules, with a fifth of exact exchange, with spin. DFT starts from a learned potential's guess (PET-MAD or PET-OMat) where that lies near the starting structure, and from the starting structure too where the guess goes far. A few collinear magnetic orders are tried wherever a moment survives, and the relaxation keeps the starting symmetry unless such an order lowers it. All this is at 0 K, for perfectly ordered crystals, without zero-point energy, spin–orbit coupling, a Hubbard U or long-range dispersion forces. Here r²SCAN relaxes each crystal first and searches its magnetic orders. B3LYP then relaxes it again on a coarser k-mesh, and its energy is corrected to the usual mesh by the change that r²SCAN shows between the two. In HSE06, where we tested it, that leaves an error of about 2 meV per atom in an insulator, and up to 20 in a metal. Where both functionals give a crystal no moments and a gap of over 0.15 eV, and r²SCAN shows that the coarser mesh displaces its structure, that is corrected in the same way.", "caveats": ["In a magnetic alloy or element, B3LYP has several states of the d orbitals, and one of lower symmetry may lie below this one. In our tests in HSE06 one did in four of eight such metals, by 0.04 to 0.21 eV per atom. Opposed spins can themselves lower the symmetry and reach such a state, so the difference between the two orders may be off by as much.", "The hcp Co that was compared keeps the crystal's symmetry. In our tests in HSE06, a state of its d orbitals with lower symmetry lay up to 0.11 eV per atom below that, though still above fcc Co."]}, "notes": ["In a magnetic alloy or element, B3LYP has several states of the d orbitals, and one of lower symmetry may lie below this one. In our tests in HSE06 one did in four of eight such metals, by 0.04 to 0.21 eV per atom. Opposed spins can themselves lower the symmetry and reach such a state, so the difference between the two orders may be off by as much.", "B3LYP began from r²SCAN's result, and ran on a coarser k-mesh. Its energy is corrected to the usual mesh by the change that r²SCAN shows between the two, which in a metal leaves it uncertain by 5 to 20 meV per atom.", "The hcp Co that was compared keeps the crystal's symmetry. In our tests in HSE06, a state of its d orbitals with lower symmetry lay up to 0.11 eV per atom below that, though still above fcc Co."], "values": {"volume_Å3_per_atom": 14.99, "density_g_per_cm3": 8.07, "formation_energy_eV_per_atom": -0.041, "band_gap_eV": 0.0, "magnetic_order": "antiferromagnetic", "net_spin_moment_μB_per_formula_unit": 0.0, "largest_atomic_spin_moment_μB": 3.97}, "structure": {"cell": {"a": 6.213}, "sites": [["Co", "8c", 0.25, 0.25, 0.25], ["Mn", "4a", 0, 0, 0], ["Sn", "4b", 0.5, 0.5, 0.5]], "relaxed_in": "B3LYP", "starting_structure": "a measured one from the Crystallography Open Database", "before_relaxation": {"space_group": "Fm-3m", "cell": {"a": 6.01}, "sites": [["Co", "8c", 0.25, 0.25, 0.25], ["Mn", "4a", 0, 0, 0], ["Sn", "4b", 0.5, 0.5, 0.5]]}}, "measured": ["Measured at an unlisted temperature: a = 6.010 Å (Monatshefte für Chemie 107, 977, 1976; COD 1525316). The relaxed volume is 10.5% larger."], "notes_on_the_results": {"notes": ["Relaxed Co₂MnSn: space group Fm-3m, 4 atoms in the primitive cell, 14.99 Å³ per atom, 8.07 g/cm³", "Neighbours: Co has 4 Mn at 2.69 Å, 4 Sn at 2.69 Å and 6 Co at 3.11 Å. Mn has 8 Co at 2.69 Å and 6 Sn at 3.11 Å. Sn has 8 Co at 2.69 Å and 6 Mn at 3.11 Å.", "Formation energy: −0.041 eV per atom, from ferromagnetic fcc Co (space group Fm-3m; B3LYP puts this form 191 meV per atom lower than hcp Co), antiferromagnetic δ-Mn (space group Im-3m, not its usual form) and grey Sn (space group Fd-3m).", "Magnetism: antiferromagnetic, with no net moment. Spins are opposed in 1/4 of the Co–Mn pairs at 2.69 Å and in half of the Co–Co pairs at 3.11 Å. The moments within atomic spheres, whose radii are about 0.4 of each atom's shortest bond and so grow with it, are Co ±1.68, Mn ±3.97 μB. r²SCAN searched the magnetic orders from eight collinear starts, and its best with opposed spins was then relaxed in B3LYP, as were parallel spins. In B3LYP it lies 33 meV per Co or Mn atom below them, give or take 27 on these k-meshes. In r²SCAN itself, the best order with opposed spins lies 103 meV per Co or Mn atom above parallel spins.", "This order strains the crystal by up to 0.6%, which is averaged out in the structure above.", "r²SCAN had relaxed the crystal to 13.17 Å³ per atom.", "Band gap (B3LYP): none, so it is a metal."]}, "run_times": {"this_calculation": ["r²SCAN single point, 13 runs (spin-polarised): from 6 s (4 atoms, 8×8×8 k-mesh) to 1.8 min (8 atoms, 432 k-points, light settings) on 4 vCPUs, summing to 5.6 min.", "r²SCAN single point, 3 runs (spin-polarised): from 10 s (16 atoms, 216 k-points, light settings) to 21 s (16 atoms, 400 k-points) on 16 vCPUs (AMD EPYC), summing to 51 s.", "r²SCAN relaxation (4 atoms, 9×9×9 k-mesh, spin-polarised, 3 steps): 25 s on 4 vCPUs (Intel Xeon).", "r²SCAN relaxation, 4 runs (spin-polarised): from 15 s (8 atoms, 392 k-points, 5 steps) to 1.9 min (16 atoms, 200 k-points, 8 steps) on 16 vCPUs, summing to 3.9 min.", "B3LYP single point, 6 runs (spin-polarised): from 65 s (4 atoms, 8×8×8 k-mesh) to 8.8 min (8 atoms, 256 k-points) on 16 vCPUs (AMD EPYC), summing to 19 min.", "B3LYP relaxation, 2 runs (spin-polarised): 4.5 min (4 atoms, 8×8×8 k-mesh, 7 steps) and 18 min (8 atoms, 256 k-points, 5 steps) on 16 vCPUs (AMD EPYC).", "Together these used 13 vCPU-hours."]}}